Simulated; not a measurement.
{"formula": "NiPd3Cu4", "space_group": "Immm", "property": "electric field gradients and quadrupole couplings", "method": {"name": "r²SCAN", "program": "our DFT code", "known_error": "In our tests on 74 crystals, none a known magnet or with a U, 83 quadrupole couplings lay typically 10% from the measured ones, but small ones can be far off, and in four salts with nearly degenerate d orbitals Fe's Mössbauer splittings were mostly 1.6 to 3 times too large."}, "notes": ["The gradients are for atoms at rest. Vzz is the tensor's principal value of largest size. A coupling is the size of eQVzz/h, for the isotope's tabulated quadrupole moment Q (Stone, IAEA, INDC(NDS)-0833, 2021). A site's number counts its element's sites in the structure's order.", "The gradient at Ni is less sure than the known error says. In our repeats of gradients over 0.3 × 10²¹ V/m² that passed our other checks, our DFT code's and VASP's sizes differed by over a quarter at 17 of 48 sites of Ni and 12 of 44 of Ir, against 4% of all others.", "The gradients are those of the magnetic state, whose order, uneven filling of the orbitals or slight distortion can give a site a gradient or an asymmetry that the structure's symmetry forbids. Where it makes a site's atoms differ, the largest is given. An NQR line leaves out the hyperfine field of that order, which would split it.", "The remaining notes are on the crystal's structure and ground state.", "r²SCAN can give a metal moments that are too large, or that the real one lacks, and can choose the wrong order."], "caution": "Some of these results are doubtful; see the notes after them.", "structure": {"cell": {"a": 2.745, "b": 4.283, "c": 17.363}, "sites": [["Ni", "2a", 0, 0, 0], ["Pd", "2c", 0.5, 0.5, 0], ["Pd", "4j", 0.5, 0, 0.3615], ["Cu", "4i", 0, 0, 0.2351], ["Cu", "4j", 0.5, 0, 0.1155]], "relaxed_in": "r²SCAN", "starting_structure": "a calculated one from the Alexandria database"}, "values": {"sites": {"Ni": {"Vzz_1e21_V_per_m2": 1.89, "asymmetry": 0.39, "isotope": "61Ni", "quadrupole_coupling_size_MHz": 7.41, "highest_NQR_line_MHz": 3.8}, "Pd1": {"Vzz_1e21_V_per_m2": -3.59, "asymmetry": 0.59, "isotope": "105Pd", "quadrupole_coupling_size_MHz": 57.2, "highest_NQR_line_MHz": 16.2}, "Pd2": {"Vzz_1e21_V_per_m2": -2.0, "asymmetry": 0.15, "isotope": "105Pd", "quadrupole_coupling_size_MHz": 32.0, "highest_NQR_line_MHz": 9.56}, "Cu1": {"Vzz_1e21_V_per_m2": -1.15, "asymmetry": 0.95, "Vzz_axis": "along c", "isotope": "63Cu", "quadrupole_coupling_size_MHz": 6.1, "highest_NQR_line_MHz": 3.48}, "Cu2": {"Vzz_1e21_V_per_m2": -1.72, "asymmetry": 0.19, "Vzz_axis": "along b", "isotope": "63Cu", "quadrupole_coupling_size_MHz": 9.14, "highest_NQR_line_MHz": 4.6}}}, "ground_state": {"method": "r²SCAN", "program": "our DFT code", "energy_above_hull_meV_per_atom": 92, "magnetic_order": "ferromagnetic", "kind_of_order_is_decided_in_this_method": false}, "notes_on_the_results": {"notes": ["By Löwdin's projections, Cu1's d orbitals hold 9.80 electrons, and dxy + dx²−y² − (dxz + dyz)/2 − dz² is +0.02, with z along the axis of Vzz; Cu2's d orbitals hold 9.78 electrons, and dxy + dx²−y² − (dxz + dyz)/2 − dz² is −0.01, with z along the axis of Vzz. These counts move charge from anions to cations, so they compare only between sites with like neighbours, and to about 0.03 electron. A positive imbalance makes Vzz more positive, but uneven p orbitals, which aren't counted, often outweigh it.", "The gradient at Pd1 and Pd2 is what is left of large parts that cancel. In our repeats of gradients over 0.3 × 10²¹ V/m² that passed our other checks, our DFT code's and VASP's sizes differed by over a quarter at 3 of 36 sites of Pd and 12 of 55 of Pt.", "At Ni, Pd1 and Pd2, a coarser mesh of k-points may change the gradient by up to a quarter, or by 0.04 × 10²¹ V/m² where it is small.", "Where the asymmetry is near 1, Vzz's sign and axis say little.", "The remaining notes are on the crystal's structure and ground state.", "The magnetic order is undecided, since the lowest states are too close to rank with confidence."]}, "run_times": {"this_property": ["Our DFT code, r²SCAN single point with electric field gradients, 2 runs (8 atoms, spin-polarised): 1.9 min (1,875 k-points) and 4.7 min (4,096 k-points) on 16 vCPUs (Intel Xeon).", "Our DFT code, r²SCAN single point (8 atoms, 960 k-points, spin-polarised): 79 s on 16 vCPUs (Intel Xeon).", "Together these used 2.1 vCPU-hours."]}}